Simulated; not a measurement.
{"material": "amorphous Hf₆₁Ta₃₃Nb₆ oxide", "family": "amorphous high-κ oxides", "design": {"base": "Hf", "second": "Nb", "second_percent": 6, "third": "Ta", "third_percent": 33, "fourth": null, "fourth_percent": 0, "nitrogen": 0}, "nominal_atomic_percent": {"Hf": 19.09, "Nb": 1.88, "O": 68.7, "Ta": 10.33}, "method": "One cell of this glass, which learned potentials quenched from the melt and DFT then relaxed. One cell's values scatter about the glass's. Springs kept the hot anions from pairing. So fast a quench leaves more disorder than a real glass has, and the composition may really crystallise or unmix. VASP then calculated the cells in r²SCAN+rVV10 at one k-point, without spin. A cell counts as relaxed if no force is over 0.15 eV/Å. A learned potential proposes how the ions follow a strain or a field, and directions in which it slides are pinned. That can leave one cell's modulus a fifth too high. The moduli are Voigt's averages, an upper bound. Neighbours are counted within 1.32 times the cation's usual distance to its three nearest anions, and their means are over the cations. The mean bond length averages each kind of bond's median. The formation energy is from the elements' crystals and molecules, whose runs had their own cutoff and k-meshes, with no correction. The electrons' responses are plain r²SCAN's. The spectrum is of independent electrons on a finer mesh, with the empty bands raised by HSE06's shift. Tauc's line is fitted where α is 30,000 to 200,000 per cm, and no gap is given where it ends well below the cells' lowest transitions. The index is at 633 nm, from ε∞ in a finite field, with that spectrum's dispersion.", "check_against_measurements": {"summary": "Against measurements on dense films and bulk glasses of oxides and oxynitrides, this method's mean error, and its root-mean-square error in a change, were: density 1% low and 5% (45 cases); Young's modulus 18% low and 21% (29 cases); index 1% high and 3% (34 cases); dielectric constant κ 3% low and 37% (76 cases); Tauc gap 13% low and 23% (31 cases, and 1 with no value). Over amorphous materials of all sorts, they were 1% high and 2% for 50 bond lengths, and 1% high and 13% for 53 coordination numbers. No formation energy or thermal conductivity was compared.", "properties": {"density": {"bar": "met", "least_change_taken_as_resolved": "12%"}, "Young's modulus": {"bar": "missed, with an error in a change of 21% (23% among films), against a bar of 11% and 64% for predicting no change", "least_change_taken_as_resolved": "26%"}, "refractive index": {"bar": "missed, with an error in a change of 4.1% among films, against a bar of 3.5% and 19% for predicting no change", "least_change_taken_as_resolved": "7%"}, "dielectric constant κ": {"bar": "missed, with an error in a change of 37% (45% among films), against a bar of 15% and 90% for predicting no change", "least_change_taken_as_resolved": "57%"}, "Tauc gap": {"bar": "missed, with an error in a change of 23%, against a bar of 9% and 39% for predicting no change", "least_change_taken_as_resolved": "26%"}, "mean bond length": {"bar": "missed, with an error in a change of 2.7% among films, against a bar of 2% and 22% for predicting no change", "least_change_taken_as_resolved": "4%"}, "mean coordination number": {"bar": "missed, with an error in a change of 13% (15% among films), against a bar of 10% and 69% for predicting no change", "least_change_taken_as_resolved": "17%"}}}, "atoms_in_the_cell": {"Hf": 19, "Nb": 2, "O": 68, "Ta": 10}, "density_g_per_cm3": 8.246, "youngs_modulus_gpa": 126.48, "mean_coordination": 6.226, "mean_bond_length_angstrom": 2.067, "formation_energy_ev_per_atom": -3.422, "static_dielectric_constant": 17.43, "refractive_index": 2.076, "tauc_gap_ev": 4.843, "bulk_modulus_gpa": 103.198, "shear_modulus_gpa": 48.806, "electronic_dielectric_constant": 4.163, "hse06_gap_between_levels_at_gamma_ev": 4.919, "failures": [], "structure_from_the_learned_potential": {"cubic_cell_side_angstrom": 10.96, "positions_angstrom": {"Hf": [[2.201, 10.544, 0.259], [8.047, 7.246, 5.459], [10.924, 5.866, 8.062], [10.718, 10.507, 7.871], [5.906, 4.582, 5.396], [1.639, 0.573, 3.59], [1.434, 8.284, 3.142], [5.314, 9.526, 10.672], [10.087, 2.648, 9.198], [3.462, 6.987, 0.183], [2.802, 4.694, 6.574], [5.635, 10.075, 7.286], [0.067, 5.633, 4.893], [5.55, 6.998, 7.82], [6.952, 1.341, 9.827], [0.299, 7.733, 0.054], [5.908, 6.542, 2.422], [7.767, 1.893, 6.109], [0.077, 2.361, 6.042]], "Nb": [[2.548, 8.145, 8.186], [8.872, 3.993, 3.246]], "O": [[8.824, 2.43, 2.375], [9.258, 6.222, 3.882], [10.295, 3.689, 4.587], [10.842, 1.205, 4.354], [6.343, 10.544, 2.627], [8.048, 3.125, 9.552], [0.234, 9.906, 10.575], [9.303, 9.392, 8.719], [4.998, 10.477, 5.19], [4.53, 5.775, 6.496], [0.36, 4.357, 9.388], [1.049, 7.289, 4.709], [4.143, 0.836, 7.153], [0.2, 9.926, 3.477], [8.613, 8.959, 4.588], [4.015, 8.568, 7.146], [1.627, 6.059, 0.12], [4.122, 3.439, 5.629], [6.626, 6.326, 4.377], [10.761, 7.577, 2.145], [9.881, 6.47, 6.345], [9.562, 0.696, 6.4], [2.149, 4.824, 4.491], [6.242, 5.65, 9.206], [1.941, 6.512, 7.243], [1.623, 9.756, 8.041], [9.178, 0.84, 9.661], [6.66, 8.399, 6.542], [9.037, 5.555, 8.651], [4.388, 5.507, 1.239], [1.998, 3.919, 1.661], [2.086, 1.742, 5.417], [10.038, 5.929, 0.192], [1.546, 0.723, 1.679], [9.214, 8.179, 0.256], [10.782, 9.567, 6.14], [5.301, 7.772, 0.673], [7.756, 5.13, 2.035], [5.39, 2.669, 9.542], [1.967, 8.51, 1.018], [2.684, 6.704, 2.621], [6.896, 1.578, 0.832], [10.662, 2.797, 0.201], [0.397, 1.554, 8.01], [3.77, 6.736, 9.159], [2.709, 9.755, 3.718], [2.69, 1.112, 10.007], [7.024, 0.598, 7.474], [7.71, 3.749, 4.695], [7.237, 10.259, 10.597], [4.069, 10.284, 1.257], [0.583, 7.504, 9.048], [3.315, 9.016, 9.967], [9.281, 3.043, 7.189], [0.699, 4.394, 6.617], [5.986, 1.979, 5.032], [6.619, 3.407, 7.07], [7.107, 5.849, 6.796], [9.105, 10.702, 1.503], [4.895, 4.781, 3.531], [3.748, 1.068, 3.505], [7.572, 7.655, 2.115], [4.969, 8.18, 3.277], [8.22, 0.713, 4.271], [10.466, 4.818, 2.266], [5.877, 8.709, 8.885], [5.194, 0.185, 9.309], [3.035, 3.368, 8.076]], "Ta": [[9.796, 10.394, 4.765], [4.187, 1.532, 5.297], [3.892, 1.864, 8.813], [0.436, 4.461, 0.553], [3.116, 4.94, 2.806], [7.49, 4.588, 8.389], [7.81, 0.747, 2.278], [9.093, 6.653, 1.845], [9.138, 9.941, 10.523], [4.671, 9.986, 3.305]]}}, "structure_relaxed_by_dft": {"cubic_cell_side_angstrom": 10.925, "positions_angstrom": {"Hf": [[2.181, 10.504, 0.25], [8.024, 7.215, 5.455], [10.903, 5.855, 8.025], [10.657, 10.491, 7.856], [5.888, 4.553, 5.371], [1.634, 0.577, 3.572], [1.465, 8.247, 3.135], [5.298, 9.492, 10.644], [10.049, 2.66, 9.149], [3.455, 6.94, 0.18], [2.797, 4.691, 6.539], [5.606, 10.046, 7.258], [0.074, 5.617, 4.856], [5.524, 6.981, 7.79], [6.923, 1.329, 9.764], [0.302, 7.695, 0.074], [5.892, 6.501, 2.414], [7.744, 1.894, 6.082], [0.095, 2.359, 6.016]], "Nb": [[2.525, 8.142, 8.163], [8.849, 4.006, 3.24]], "O": [[8.785, 2.444, 2.362], [9.217, 6.206, 3.876], [10.268, 3.674, 4.571], [10.804, 1.206, 4.344], [6.338, 10.495, 2.616], [8.019, 3.083, 9.511], [0.234, 9.852, 10.561], [9.275, 9.308, 8.681], [4.999, 10.467, 5.178], [4.52, 5.768, 6.462], [0.392, 4.34, 9.363], [1.076, 7.266, 4.711], [4.123, 0.851, 7.137], [0.217, 9.889, 3.467], [8.59, 8.915, 4.565], [3.996, 8.561, 7.117], [1.616, 6.032, 0.128], [4.104, 3.437, 5.598], [6.597, 6.304, 4.372], [10.735, 7.559, 2.162], [9.854, 6.454, 6.329], [9.518, 0.691, 6.379], [2.13, 4.78, 4.462], [6.215, 5.666, 9.212], [1.936, 6.497, 7.215], [1.614, 9.766, 8.044], [9.19, 0.807, 9.579], [6.629, 8.369, 6.52], [9.033, 5.475, 8.643], [4.372, 5.45, 1.219], [1.993, 3.854, 1.623], [2.094, 1.75, 5.395], [10.0, 5.9, 0.208], [1.523, 0.719, 1.664], [9.173, 8.139, 0.268], [10.754, 9.537, 6.132], [5.277, 7.734, 0.676], [7.718, 5.136, 2.019], [5.38, 2.68, 9.515], [1.983, 8.47, 1.021], [2.66, 6.636, 2.592], [6.864, 1.57, 0.814], [10.564, 2.783, 0.201], [0.408, 1.566, 7.972], [3.747, 6.721, 9.113], [2.704, 9.728, 3.744], [2.662, 1.136, 10.001], [6.994, 0.617, 7.48], [7.708, 3.755, 4.701], [7.211, 10.223, 10.543], [4.049, 10.237, 1.267], [0.599, 7.487, 9.032], [3.305, 8.988, 9.932], [9.248, 3.033, 7.148], [0.694, 4.392, 6.595], [5.974, 2.026, 4.987], [6.581, 3.392, 7.06], [7.095, 5.825, 6.793], [9.09, 10.676, 1.483], [4.899, 4.751, 3.507], [3.741, 1.065, 3.477], [7.523, 7.665, 2.126], [4.92, 8.136, 3.263], [8.192, 0.715, 4.258], [10.463, 4.82, 2.294], [5.843, 8.693, 8.858], [5.148, 0.193, 9.293], [3.023, 3.373, 8.047]], "Ta": [[9.768, 10.358, 4.748], [4.176, 1.528, 5.279], [3.871, 1.87, 8.804], [0.433, 4.428, 0.546], [3.118, 4.872, 2.776], [7.439, 4.576, 8.382], [7.787, 0.756, 2.257], [9.049, 6.665, 1.843], [9.11, 9.9, 10.477], [4.652, 9.952, 3.279]]}}, "run_times": ["melt and quench on the learned potential PET-MAD-S 1.6 (with VASP's single points, to correct its pressure), 6 runs (99 atoms): 6,004 to 7,838 s each on 4 vCPUs (AMD EPYC).", "r²SCAN+rVV10 relaxation in VASP, 6 runs (99 atoms): 452 to 910 s each on 16 vCPUs (AMD EPYC, Intel Xeon).", "r²SCAN response to a field in VASP, 4 runs (99 atoms): 1,247 to 2,970 s each on 16 vCPUs (AMD EPYC, Intel Xeon).", "r²SCAN+rVV10 force constants in VASP, 4 runs (99 atoms): 488 to 1,282 s each on 16 vCPUs (AMD EPYC, Intel Xeon).", "r²SCAN+rVV10 elastic constants in VASP, 6 runs (99 atoms): 674 to 1,789 s each on 16 vCPUs (AMD EPYC, Intel Xeon).", "HSE06 levels in VASP, 4 runs (99 atoms): 190 to 374 s each on 16 vCPUs (Intel Xeon).", "r²SCAN optical spectrum in VASP, 4 runs (99 atoms): 549 to 845 s each on 16 vCPUs (AMD EPYC, Intel Xeon)."]}